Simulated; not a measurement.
{"formula": "VMnFeIr", "space_group": "F-43m", "property": "magnetocrystalline anisotropy and orbital moments", "method": {"name": "r²SCAN with spin–orbit coupling, by second variation with a local stand-in for r²SCAN's exchange–correlation kernel in the spins' response", "program": "dft", "known_error": "We haven't tested its orbital moments against measurements."}, "notes": ["In the calculated order, spins are opposed in all of the Fe–V pairs at 2.57 Å and in all of the Mn–V pairs at 2.97 Å. The real crystal's pattern can be another.", "Orbital moments are means over a site's atoms, within atomic spheres, in second variation, and positive where parallel to the atom's spin.", "The finest k-mesh has 729 points, with 42 empty bands and a smearing of 0.1 eV.", "The remaining notes are on the crystal's structure and ground state.", "r²SCAN puts the magnetic metals Cr, Fe and Co too low in energy beside many of their compounds, so one that has been made can seem unstable, most of all where that element is among its competing phases.", "r²SCAN can give a metal moments that are too large, or that the real one lacks, and can choose the wrong order."], "structure": {"cell": {"a": 5.94}, "sites": [["V", "4a", 0, 0, 0], ["Mn", "4b", 0.5, 0.5, 0.5], ["Fe", "4c", 0.25, 0.25, 0.25], ["Ir", "4d", 0.75, 0.75, 0.75]], "relaxed_in": "r²SCAN", "starting_structure": "a calculated one from the Alexandria database"}, "values": {"anisotropy_constant_MJ_per_m3": null, "spin_magnetisation_T": 1.11, "orbital_moments_μB": {"spins along a": {"V": -0.027, "Mn": 0.034, "Fe": 0.034, "Ir": 0.032}}}, "ground_state": {"method": "r²SCAN", "program": "dft", "energy_above_hull_meV_per_atom": 94, "magnetic_order": "ferrimagnetic"}, "notes_on_the_results": {"notes": ["Spin–orbit coupling is added to the collinear state by second variation. In r²SCAN the spin moments within atomic spheres are V −0.83, Mn 3.47, Fe 2.27, Ir 0.35 μB.", "The crystal and its order are cubic, so to second order in the coupling no direction is favoured. The fourth-order constant that is left isn't calculated. In a metal it is usually some hundredths of a MJ/m³, but can be much more where an atom has a large orbital moment."]}, "run_times": {"this_property": ["r²SCAN single point with force-theorem magnetic anisotropy (4 atoms, 9×9×9 k-mesh, spin-polarised): 63 s on 4 vCPUs (Intel Xeon)."]}}